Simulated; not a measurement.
{"formula": "KBaBiO4", "space_group": "I4mm", "property": "effective masses", "method": {"name": "r²SCAN without spin–orbit coupling or phonons, as the bare bands' conductivity masses, averaged over each edge's carriers at 300 K", "program": "The DFT code and BoltzTraP2 26.3.1"}, "notes": ["A carrier's mass is the harmonic mean over directions.", "The distance to the next band is the least at one k-point, among the states within 0.1 eV of the edge.", "Spin–orbit coupling on its heavy atoms can change the masses markedly.", "Coordinates of k are in the reciprocal axes of the conventional cell.", "The remaining notes are on the crystal's structure and ground state.", "The gap in r²SCAN is typically 20 to 30% too narrow, by our tests."], "caution": "Some of these results are doubtful; see the notes after them.", "structure": {"cell": {"a": 4.254, "c": 13.274}, "sites": [["K", "2a", 0, 0, 0], ["Ba", "2a", 0, 0, 0.2975], ["Bi", "2a", 0, 0, 0.643], ["O", "2a", 0, 0, 0.4907], ["O", "2a", 0, 0, 0.7991], ["O", "4b", 0, 0.5, 0.1553]], "relaxed_in": "r²SCAN", "starting_structure": "a calculated one from the Alexandria database"}, "values": {"electron_mass_mₑ": 0.73, "electron_masses_by_direction_mₑ": {"in the ab plane": 0.65, "along c": 0.97}, "electron_density_of_states_mass_mₑ": 0.71, "effective_density_of_conduction_states_at_300_K_per_cm3": 1.5e+19, "conduction_bottom_at": "Γ", "distance_to_the_next_conduction_band_eV": 4.05, "hole_mass_mₑ": 4.1, "hole_masses_by_direction_mₑ": {"in the ab plane": 5.5, "along c": 2.7}, "hole_density_of_states_mass_mₑ": 8.1, "effective_density_of_valence_states_at_300_K_per_cm3": 5.8e+20, "valence_top_at": "zone-boundary point k = (0.5, 0.5, 0)", "distance_to_the_next_valence_band_eV": 0.07}, "ground_state": {"method": "r²SCAN", "program": "dft", "energy_above_hull_meV_per_atom": 0, "magnetic_order": "none"}, "notes_on_the_results": {"notes": ["The gap of these bands, 1.47 eV, is well under HSE06's with spin–orbit coupling, 2.47, so their edges may be other states than the real ones, or have other shapes."], "on_the_method": {"known_error": "We have no test on bands as narrow as its holes', whose masses depend strongly on the functional, and whose real carriers often hop as small polarons."}}, "run_times": {"this_property": ["r²SCAN single point with band energies, 5 runs (7 atoms, 72 k-points): from 5 s (bands at 3 k-points) to 17 s (bands at 243 k-points) on 4 vCPUs (AMD EPYC), summing to 51 s.", "r²SCAN single point with band energies, 2 runs (7 atoms, 72 k-points, bands at 320 k-points): 6 to 8 s each on 16 vCPUs.", "BoltzTraP2, band interpolation and Boltzmann transport (7 atoms, 5 bands, 501 irreducible k-points): 20 s on 4 vCPUs (Intel Xeon).", "Together these used 8.5 vCPU-minutes."]}}